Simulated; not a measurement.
{"formula": "PuAl3", "space_group": "R-3m", "property": "altermagnetism and spin splitting", "method": {"name": "r²SCAN", "program": "dft", "known_error": "Its classing of a given order agreed with a second analysis for all 137 antiferromagnets in our tests, so it is as sure as the calculated order and structure."}, "notes": ["These values belong to the calculated collinear order, which may well not be the real one, and another order would have others.", "The values leave out spin–orbit coupling.", "The remaining notes are on the crystal's structure and ground state.", "A partly filled 5f shell has several states in r²SCAN, and a calculation can end in one that is up to 0.1 eV per atom above the lowest, with another gap and another ranking of the magnetic orders. In our tests, r²SCAN's volumes for metals with moments on plutonium ran from 6% too small to 10% too large.", "The moments on plutonium are the spins alone, without the orbital moment, which opposes the spin and is usually as large or larger. The real moments on plutonium, and their order, may be quite different, and in many such metals they vanish. With five 5f electrons plutonium's real moment is about 1 μB at most, and with six it is zero, so a larger spin here doesn't mean a larger real moment.", "DFT can miss strong correlation in the 5f bands of plutonium, so the real states at the Fermi level may be quite different.", "r²SCAN can give a metal moments that are too large, or that the real one lacks, and can choose the wrong order."], "caution": "The crystal's structure or ground state is in some doubt; see the notes after the results.", "values": {"is_altermagnet": false, "largest_spin_moment_within_a_sphere_μB": 4.99}, "structure": {"cell": {"a": 6.128, "c": 21.294}, "sites": [["Pu", "3a", 0, 0, 0], ["Pu", "6c", 0, 0, 0.2192], ["Al", "9e", 0.5, 0, 0], ["Al", "18h", 0.1522, 0.8478, 0.556]], "relaxed_in": "r²SCAN", "starting_structure": "a calculated one from the Materials Project"}, "ground_state": {"method": "r²SCAN", "program": "dft", "energy_above_hull_meV_per_atom": 4, "magnetic_order": "antiferromagnetic"}, "notes_on_the_results": {"notes": ["In the calculated order, spins are opposed in 2/3 of the Pu2–Pu2 pairs at 4.19 Å and in 2/3 of the Pu1–Pu2 pairs at 4.29 Å. An element's sites are numbered as they come in the structure. The real crystal's pattern can be another.", "It isn't an altermagnet, since a translation takes one spin's atoms to the other's, which makes the two spins' bands the same at every k-point. None of the orders that were searched is one.", "The remaining notes are on the crystal's structure and ground state.", "In its magnetic order, a distortion strains the crystal by up to 0.9% and shifts atoms by up to 0.04 Å, which is averaged out in the structure that is given."]}}